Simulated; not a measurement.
{"step": "SiN(C(CH3)(NCH3))(CH3)* → Me-amd* + Si*", "abbreviations": {"Me-amd": "N,N'-dimethylacetamidinate, C4H9N2"}, "face": "MnP-type RhSi(011)", "about": "Part of a network of reactions for the thermal atomic layer deposition of RhSi on itself. The slab was cut from the crystal at rev-vdW-DF2's lattice (a = 5.570, b = 3.107, c = 6.393 Å), and is 7.0 Å thick, with its lowest 50% of atoms held and Si outermost. In rev-vdW-DF2 it had the lowest surface energy of 38 endings of 9 low-index faces that aren't polar, each in its smallest cell, at chemical potentials midway between those of the film's equilibria with its two neighbouring solids. In rev-vdW-DF2's tests of this slab with Cl, CO and an adatom, a finer k-mesh than the energies' moved an energy of adsorption by up to 0.02 eV (1.2%), and more held layers by 0.05 eV (3.8%), where the percentages are of those energies' mean size. The film is taken to be this form of the crystal, though it may grow in another, or be amorphous.", "method": "Plane-wave PAW DFT in our DFT code. rev-vdW-DF2 made the structures and vibrations, from starts that learned potentials proposed, and r²SCAN+rVV10, optB88-vdW and RPBE are single points on those structures. optB88-vdW is close kin to rev-vdW-DF2, so their agreement shows little, and RPBE has no dispersion, so it binds large fragments too weakly. A star marks what is adsorbed. Each fragment is alone in its cell on a clean face, where a film that grows is crowded and rough. Energies are electronic, with no zero-point energy unless they say so. The slab is Rh48Si48, with its lowest 48 atoms held, in a cell of 1.58 nm² by 25 Å, with a dipole correction. Its k-mesh is 2×2 shifted for structures and 2×2 shifted for energies, which are extrapolated from a Gaussian smearing of 0.2 eV. Each energy had a search for lower electronic states. rev-vdW-DF2's also tested for a magnet, and the other methods have spin only where it found one. Wavenumbers are with the slab held still, so by the reduced mass the stretch of a bond to one of its atoms is too low, by up to about half where that atom is much the lighter. Reactants and products are each at their lowest found, and apart, from runs that aren't among those timed here. Atoms count as bonded within 1.22 times the sum of their covalent radii plus 0.1 Å, and hollows of different stacking aren't told apart.", "search": "The learned potential PET-MAD began 18 scans and 40 guesses with the bonds half made, and refined the lowest, which it also tried at 24 other places. Another learned potential climbed from 32 copies of the lowest tops. DFT tried 3 of the lowest paths, and a lower one may exist. Moves between sites and conformers are taken to be faster than the step. One calculator jumped between all these structures, which is the likely cause of any warning on its trajectory's energy.", "known_errors": ["Against 15 barriers of small molecules on Ru, Rh, Ir and NiAl, derived from measurements (three are those of functionals that match molecular beams, one of them RPBE), the mean absolute error was 0.41 eV (46% of the mean size) in rev-vdW-DF2, 0.50 (55%) in r²SCAN+rVV10, 0.35 (39%) in optB88-vdW and 0.16 (18%) in RPBE. On average rev-vdW-DF2 put the 7 from the gas 0.56 eV (77%) too low, the 5 splittings on the surface 0.29 eV (31%) too low and the 3 recombinations 0.28 eV (22%) too high. In rev-vdW-DF2, 29 differences between them of over 0.2 eV (0.87 on average) were 58% off, and 86% had the right sign. So rev-vdW-DF2 missed our pass mark (0.2 eV and 25%, with differences under 50% off and 85% right in sign). RPBE met it. Trends between faces are barely tested. No measured case had a halogen, a precursor or a large ligand, or was on Mo or a silicide.", "A random 162 steps were searched again on PET-MAD alone, about three times as hard and from another seed. In rev-vdW-DF2 its top was over 0.1 eV lower (about 14% of a typical barrier) in 24, and that much higher in 11. Only 10 of the lower ones were converged saddles that lead to the products, and those were at most 0.5 eV lower.", "As a test of the program alone, VASP made r²SCAN+rVV10 single points on the same structures for 1099 steps of smaller fragments without spin. Its barriers differed from our DFT code's by a mean 0.004 eV (0.6% of their mean size), and by at most 0.03."], "outcome": "The top is a saddle that was converged on DFT's forces, with a negative curvature along its mode. DFT relaxations from its two sides gave the structures before and after it. Those could stop at 0.05 eV/Å, so either may be a shelf and no true minimum.", "top_above_the_reactants_eV": {"rev-vdW-DF2": 0.83, "r²SCAN+rVV10": 1.01, "optB88-vdW": 0.84, "RPBE": 1.05, "range": "0.22 eV, 24% of their mean size (0.18 eV without RPBE)"}, "reaction_energy_eV": {"rev-vdW-DF2": 0.13, "r²SCAN+rVV10": 0.17, "optB88-vdW": 0.09, "RPBE": 0.19, "range": "0.10 eV, 69% of their mean size (0.08 eV without RPBE)", "signs": "agree"}, "rates": {"about": "By transition-state theory, at kT/h over the highest in free energy of the top and the two sides, with no tunnelling, diffusion or count of equivalent paths. Where two fragments meet, a constant is per site, and is to be multiplied by both coverages. The adsorbate's atoms vibrate harmonically on a rigid slab, with imaginary modes and those under 50 cm⁻¹ raised to that, which understates the entropy of what is loosely bound.", "°C": [200, 300, 400], "forward": {"rev-vdW-DF2_zero_point_change_to_the_top_eV": -0.04, "rev-vdW-DF2_prefactor_over_the_top_at_300_°C_per_s": "1.6e+12", "log10_rate_constant_per_s": {"rev-vdW-DF2": [3.8, 5.3, 6.4], "r²SCAN+rVV10": [1.9, 3.7, 5.0], "optB88-vdW": [3.7, 5.2, 6.2], "RPBE": [1.5, 3.4, 4.7], "range": [2.3, 1.9, 1.7], "range_without_RPBE": [1.9, 1.6, 1.4]}}, "backward": {"rev-vdW-DF2_zero_point_change_to_the_top_eV": -0.02, "rev-vdW-DF2_prefactor_over_the_top_at_300_°C_per_s": "2.4e+12", "log10_rate_constant_per_s": {"rev-vdW-DF2": [5.2, 6.5, 7.4], "r²SCAN+rVV10": [3.6, 5.2, 6.3], "optB88-vdW": [4.6, 6.0, 7.0], "RPBE": [3.5, 5.1, 6.2], "range": [1.7, 1.4, 1.2], "range_without_RPBE": [1.6, 1.3, 1.1]}}}, "in_rev-vdW-DF2": {"apart": {"SiN(C(CH3)(NCH3))(CH3)*": "N to 1 Si; Si to 4 Rh and 2 Si", "Me-amd*": "N to 1 Si (×2)", "Si*": "Si to 4 Rh and 2 Si"}, "along_the_path": {"before": {"eV_against_the_top_on_the_structures_mesh": -0.24, "parting_N11–Si16_Å": 1.9, "bonded": "N to 1 Si; Si to 3 Rh and 1 Si"}, "top": {"eV_against_the_top_on_the_structures_mesh": 0.0, "parting_N11–Si16_Å": 2.18, "bonded": "N to 1 Si (×2); Si to 3 Rh and 2 Si"}, "after": {"eV_against_the_top_on_the_structures_mesh": -0.7, "parting_N11–Si16_Å": 3.5, "bonded": "N to 1 Si (×2); Si to 3 Rh and 2 Si"}}, "at_the_top": {"bonds_to_the_slab_Å": {"N5–Si(s)": [1.85], "N11–Si(s)": [2.37], "Si16–Rh(s)": [2.35, 2.52, 2.82], "Si16–Si(s)": [2.71, 2.79]}, "own_bonds_Å": {"C1–N5": 1.48, "N5–C6": 1.35, "C6–C7": 1.51, "C6–N11": 1.35, "N11–C12": 1.48, "N11–Si16": 2.18}, "bader_charge_e": -0.09, "bader_charges_e": {"C1": 0.31, "N5": -1.36, "C6": 0.96, "C7": 0.02, "N11": -1.23, "C12": 0.3, "Si16": 0.68}, "work_function_eV": {"clean": 4.84, "with_it": 3.77}, "d_band_centre_of_the_bonded_atoms_when_clean_eV": -2.07, "largest_move_of_a_slab_atom_Å": 0.23, "wavenumbers_cm-1": "118i 43 74 99 131 145 190 198 222 232 274 279 304 312 365 437 511 558 600 809 938 998 1018 1085 1089 1103 1114 1138 1331 1346 1353 1404 1409 1424 1437 1440 1446 1460 1462 2918 2922 2940 2978 2994 3009 3016 3030 3066", "structure_Å": "C1 0.00 0.00 2.81; H2 0.08 -0.90 2.19; H3 -1.07 0.16 3.04; H4 0.55 -0.17 3.75; N5 0.59 1.11 2.05; C6 0.99 2.21 2.74; C7 0.48 2.37 4.16; H8 -0.49 1.88 4.29; H9 0.37 3.43 4.41; H10 1.19 1.93 4.88; N11 1.83 3.13 2.23; C12 2.28 4.21 3.13; H13 3.06 4.77 2.60; H14 2.70 3.82 4.07; H15 1.46 4.91 3.36; Si16 3.52 2.46 1.02; Si(s) 0.34 0.96 0.22; Si(s) 1.52 4.20 0.14; Si(s) 4.55 2.44 -1.49; Rh(s) 2.22 2.05 -0.90; Rh(s) 3.86 4.50 -0.41; Rh(s) 4.27 0.17 -0.45"}}, "run_times": ["a search for a fragment's poses with the learned potential PET-MAD (112 atoms): 1,204 s on 16 vCPUs (Intel Xeon).", "a search for a step's saddles with the learned potential PET-MAD (112 atoms): 1,268 s on 16 vCPUs (Intel Xeon).", "rev-vdW-DF2 search for a saddle and its ends in our DFT code, with the learned potential PET-MAD choosing the steps (112 atoms): 1,780 s on 16 vCPUs (Intel Xeon).", "rev-vdW-DF2 relaxation of a slab in our DFT code (96 atoms): 34 s on 16 vCPUs (AMD EPYC).", "rev-vdW-DF2 single point on a slab in our DFT code, with a search for lower electronic states, 3 runs (96 to 112 atoms): 30 to 406 s each on 16 vCPUs (AMD EPYC, Intel Xeon).", "r²SCAN+rVV10 single point on a slab in our DFT code, with a search for lower electronic states, 2 runs (96 to 112 atoms): 138 to 715 s each on 16 vCPUs (AMD EPYC, Intel Xeon).", "optB88-vdW single point on a slab in our DFT code, with a search for lower electronic states, 2 runs (96 to 112 atoms): 26 to 145 s each on 16 vCPUs (AMD EPYC, Intel Xeon).", "RPBE single point on a slab in our DFT code, with a search for lower electronic states, 2 runs (96 to 112 atoms): 19 to 206 s each on 16 vCPUs (AMD EPYC, Intel Xeon).", "searches for saddles and their ends with a learned potential, and not DFT (112 atoms): 38 s on one shared H100.", "rev-vdW-DF2 force constants of an adsorbate by finite differences in our DFT code, 3 runs (112 atoms): 793 to 2,003 s each on 16 vCPUs (AMD EPYC, Intel Xeon)."]}